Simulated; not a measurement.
{"formula": "Ta2Ru5SnB2", "space_group": "P4/mbm", "property": "plasma frequency and Fermi velocity", "method": {"name": "r²SCAN", "program": "The DFT code and BoltzTraP2 26.3.1", "known_error": "In our tests on 28 metals, its plasma frequencies missed the measured ones by 13% in the median and were mostly too high, most of all in the magnets Fe and FeSn, at 1.7 and 2.6 times the measured."}, "notes": ["BoltzTraP2 interpolated the bands from 220 irreducible k-points. The sums over the Fermi surface are at 300 K, without spin–orbit coupling. The plasma frequency is Drude's, unscreened. All electrons are taken to have one mean free path λ, which isn't calculated. Correlations that make electrons heavier are left out."], "values": {"plasma_frequency_eV": 2.97, "rms_fermi_velocity_1e5_m_per_s": 3.91, "resistivity_times_mean_free_path_1e-16_ohm_m2": 23.7, "lowest_plasma_frequency_eV": 1.43, "highest_plasma_frequency_eV": 4.73, "resistivity_times_mean_free_path_along_best_axis_1e-16_ohm_m2": 10.1, "resistivity_times_mean_free_path_along_worst_axis_1e-16_ohm_m2": 72.3}, "structure": {"cell": {"a": 9.397, "c": 3.015}, "sites": [["Ta", "4g", 0.1764, 0.6764, 0], ["Ru", "2c", 0, 0.5, 0.5], ["Ru", "8j", 0.0712, 0.2209, 0.5], ["Sn", "2a", 0, 0, 0], ["B", "4g", 0.378, 0.878, 0]], "relaxed_in": "r²SCAN", "starting_structure": "a calculated one from the Alexandria database"}, "ground_state": {"method": "r²SCAN", "program": "dft", "energy_above_hull_meV_per_atom": 0, "magnetic_order": "none"}, "notes_on_the_results": {"notes": ["The plasma frequency is 1.43 eV in the ab plane and 4.73 along c, with a root mean square of 2.97. On their own k-mesh, these sums have 0.30 states per eV and atom at the Fermi level.", "The resistivity times λ is 72.3 × 10⁻¹⁶ Ω m² in the ab plane and 10.1 along c, with a harmonic mean of 23.7."]}, "run_times": {"this_property": ["r²SCAN single point with band energies, 5 runs (20 atoms, 162 k-points): from 7 s (bands at 45 k-points) to 49 s (bands at 320 k-points) on 16 vCPUs, summing to 1.9 min.", "BoltzTraP2, band interpolation and Boltzmann transport, 3 runs (20 atoms, 10 bands): from 2 s (45 irreducible k-points) to 3 s (220 irreducible k-points) on 4 vCPUs (AMD EPYC), summing to 8 s.", "Together these used 31 vCPU-minutes."]}}